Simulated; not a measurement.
{"formula": "Y6GeBi2Te3", "space_group": "C2/m", "property": "electric field gradients and quadrupole couplings", "method": {"name": "r²SCAN+rVV10", "program": "dft", "known_error": "In our tests on 74 crystals, 83 quadrupole couplings of various elements lay typically 10% from the measured ones, and within 25% four times in five, though small ones can be far off."}, "notes": ["The gradients are for atoms at rest. Vzz is the tensor's principal value of largest size. A coupling is the size of eQVzz/h, for the isotope's tabulated quadrupole moment Q (Stone, IAEA, INDC(NDS)-0833, 2021, and for Bi arXiv:2503.19488). A site's number counts its element's sites in the structure's order. The gradients are calculated with harder PAW data than usual, which can change the gradients at elements other than Bi by about a tenth.", "Spin–orbit coupling is left out, which can move the gradients at and beside Bi and Te. In our tests it moved some heavy elements' by next to nothing, and Bi's in Bi₂Se₃ by over half."], "caution": "Some of these results are doubtful; see the notes after them.", "structure": {"cell": {"a": 19.007, "b": 4.339, "c": 8.736, "beta": 103.05}, "sites": [["Y", "4i", 0.1538, 0, 0.0782], ["Y", "4i", 0.1657, 0, 0.5809], ["Y", "4i", 0.4995, 0, 0.2228], ["Ge", "2a", 0, 0, 0], ["Bi", "4i", 0.3331, 0, 0.6666], ["Te", "2c", 0, 0, 0.5], ["Te", "4i", 0.3296, 0, 0.1646]], "relaxed_in": "r²SCAN+rVV10", "starting_structure": "a calculated one from the Alexandria database"}, "values": {"sites": {"Y1": {"Vzz_1e21_V_per_m2": -1.08, "asymmetry": 0.41}, "Y2": {"Vzz_1e21_V_per_m2": 0.22, "asymmetry": 0.5}, "Y3": {"Vzz_1e21_V_per_m2": 1.21, "asymmetry": 0.88}, "Ge": {"Vzz_1e21_V_per_m2": -1.32, "asymmetry": 0.95, "isotope": "73Ge", "quadrupole_coupling_size_MHz": 6.26, "highest_NQR_line_MHz": 0.963}, "Bi": {"Vzz_1e21_V_per_m2": 3.72, "asymmetry": 0.53, "Vzz_axis": "at 58° to its shortest bond (to Y)", "isotope": "209Bi", "quadrupole_coupling_size_MHz": 38.0, "highest_NQR_line_MHz": 6.19}, "Te1": {"Vzz_1e21_V_per_m2": -4.15, "asymmetry": 0.48}, "Te2": {"Vzz_1e21_V_per_m2": -2.02, "asymmetry": 0.83}}}, "ground_state": {"method": "r²SCAN+rVV10", "program": "dft", "energy_above_hull_meV_per_atom": 13, "magnetic_order": "none"}, "notes_on_the_results": {"notes": ["At Bi, a coarser mesh of k-points changes the gradient by 6%.", "By Löwdin's projections, Bi's p orbital along the axis of Vzz holds 1.34 electrons, and the two across it 1.32 each on average. These counts move charge from anions to cations, so they compare only between sites with like neighbours, and to about 0.03 electron. In our tests an imbalance of under 0.2 electron followed the gradient poorly.", "At Y1, Y2, Y3, Ge, Te1 and Te2, a coarser mesh of k-points may change the gradient by up to a quarter, or by 0.04 × 10²¹ V/m² where it is small.", "Where the asymmetry is near 1, Vzz's sign and axis say little."]}, "run_times": {"this_property": ["r²SCAN+rVV10 single point with electric field gradients, 2 runs (12 atoms, 800 eV cutoff): 46 s (288 k-points) and 1.9 min (648 k-points) on 16 vCPUs.", "r²SCAN+rVV10 single point (12 atoms, 288 k-points): 20 s on 16 vCPUs (AMD EPYC).", "Together these used 49 vCPU-minutes."]}}